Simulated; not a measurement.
{"formula": "TaMnPt14", "space_group": "P4/mmm", "property": "magnetic ground state among collinear orders", "method": {"name": "r²SCAN", "program": "dft", "known_error": "On metals of V to Ni other than oxides and halides in our tests, it told rightly whether a magnet has a net moment or is an antiferromagnet in 82 of 96, made strong magnets' net moments 14% too large on average, and gave moments to 13 of 22 that have no magnetic order. Its competing phases and elements may have used any of our builds. Put on one zero, their energies agreed within 0.13 meV per atom in nine of ten, but about one magnetic run in fifty ended in another state."}, "notes": ["The moments are spins alone, and a site's is that within a sphere whose radius is about 0.4 of its atom's shortest bond.", "The values with spin–orbit coupling rest on a further run, with no atom moved and the spins started along c. All the others leave it out.", "Plain r²SCAN's moments in the antiferromagnetic metals that we tested were about right where the measured ones are large, but 1 to 2 μB too high where those are about 2 μB or less. Plain r²SCAN also gives moments, small or large, to many metals that have no magnetic order."], "caution": "Some of these results are doubtful; see the notes after them.", "structure": {"cell": {"a": 5.557, "c": 7.924}, "sites": [["Ta", "1a", 0, 0, 0], ["Mn", "1c", 0.5, 0.5, 0], ["Pt", "1b", 0, 0, 0.5], ["Pt", "1d", 0.5, 0.5, 0.5], ["Pt", "2e", 0, 0.5, 0.5], ["Pt", "2f", 0, 0.5, 0], ["Pt", "8r", 0.2495, 0.2495, 0.2434]], "relaxed_in": "r²SCAN", "starting_structure": "a calculated one from the Alexandria database"}, "values": {"magnetic_order": "antiferromagnetic", "kind_of_order_is_decided_in_this_method": true, "net_moment_μB_per_formula_unit": 0.0, "site_moments_μB": {"Mn": [4.06, -4.06]}, "with_spin_orbit": {"sizes_of_spin_moments_μB": {"Mn": 4.06}}, "without_it_on_the_same_k_points": {"sizes_of_spin_moments_μB": {"Mn": 4.08}}, "list_of_orders": [{"order": "the ground state's order (spins opposed in all of the Mn–Mn pairs at 5.56 Å and none at 7.90 Å)", "energy_meV_per_magnetic_atom": -9.2}, {"order": "parallel spins", "energy_meV_per_magnetic_atom": 0}, {"order": "spins opposed in half of the Mn–Mn pairs at 5.56 Å and all at 7.90 Å", "energy_meV_per_magnetic_atom": 13.3}, {"order": "spins opposed in none of the Mn–Mn pairs at 5.56 Å and all at 7.90 Å", "energy_meV_per_magnetic_atom": 33}]}, "ground_state": {"method": "r²SCAN", "program": "dft", "energy_above_hull_meV_per_atom": 36}, "notes_on_the_results": {"notes": ["By their coarse meshes of k-points, the list's energies can be several meV off.", "Spins are opposed in all of the Mn–Mn pairs at 5.56 Å and in none at 7.86 Å. The spins form alternating (110) layers, 3.9 Å apart.", "This is the lowest state found from six collinear starts. The list's distances and energies, per Mn, are from rougher runs with fewer k-points, on the structure relaxed from parallel spins. With the two compared states relaxed and with the full k-points, this state lies 5.4 meV per Mn below parallel spins. The list leaves out further states, from +34 up."]}}